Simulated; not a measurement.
{"formula": "V3Cr13", "space_group": "Amm2", "property": "orbital make-up of the electronic states", "method": {"name": "r²SCAN, with Löwdin's projections of the states", "program": "our DFT code", "known_error": "In our tests on 61 crystals, our DFT code and VASP agreed within 0.05 eV on a centre and 1 point on a share nine times in ten, but another choice of orbitals often changes a share by 10 to 60% of itself, and typically moves a centre by 0.1 eV, or by 0.3 for an early metal's d and 0.7 for a metal's p."}, "notes": ["Our DFT code projects the states on free atoms' orbitals, made orthogonal by Löwdin's method, and our own script averages over energy, so counts and shares are approximate.", "A shell's centre is the mean energy of the middle 80% of its filled states, over all its element's atoms, and its marks are the means around their 10% and 90% points. Its count includes its share of the bonds, so a formally empty shell has one too.", "Energies are from the Fermi level, and states are counted down to −17 eV. A shell may have gaps between its marks, so its centre is a mean and needn't be a level. Weight in a distant band can pull a mark far out, and the centre too.", "Densities of states are of both spins, and are converged to about 5%, except beside narrow peaks and in dips. Those at the Fermi level are averaged over about 0.1 eV, so beside a steep edge they take in its tail.", "The rest of the states lies in shells that aren't named, such as most elements' outer s, or in no orbital, as between the atoms. Most metals' empty p shells aren't projected on, so their neighbours' counts and shares take in part of that weight.", "The remaining notes are on the crystal's structure and ground state.", "r²SCAN puts the magnetic metals Cr, Fe and Co too low in energy beside many of their compounds, so one that has been made can seem unstable, most of all where that element is among its competing phases.", "r²SCAN can give a metal moments that are too large, or that the real one lacks, and can choose the wrong order."], "structure": {"cell": {"a": 5.87, "b": 8.397, "c": 8.402}, "sites": [["V", "2a", 0, 0, 0], ["V", "4c", 0.2501, 0, 0.2524], ["Cr", "2a", 0, 0, 0.5038], ["Cr", "2b", 0.5, 0, 0.0009], ["Cr", "2b", 0.5, 0, 0.5042], ["Cr", "4c", 0.25, 0, 0.7524], ["Cr", "4d", 0, 0.2487, 0.7521], ["Cr", "4e", 0.5, 0.2486, 0.7524], ["Cr", "8f", 0.25, 0.2499, 0.5023]], "relaxed_in": "r²SCAN", "starting_structure": "a calculated one from the Alexandria database"}, "values": {"filled_shells": {"V 3d": {"electrons_per_atom": 3.9, "centre_eV": -1.35, "lower_mark_eV": -3.1, "upper_mark_eV": -0.2}, "Cr 3d": {"electrons_per_atom": 5.1, "centre_eV": -1.91, "lower_mark_eV": -3.3, "upper_mark_eV": -0.7}}, "states_at_the_fermi_level_per_eV_per_atom": 0.55, "mean_states_per_eV_per_atom_in_ranges_from_the_fermi_level": {"−1.5 to 0 eV": 1.47, "−0.3 to 0 eV": 0.84, "0 to 0.3 eV": 0.39, "0 to 1.5 eV": 0.36}, "shares_at_the_fermi_level_percent": {"Cr 3d": 44, "V 3d": 35, "the rest": 21}, "states_at_the_fermi_level_per_eV_per_atom_of_its_element": {"V 3d": 1.02, "Cr 3d": 0.29}}, "ground_state": {"method": "r²SCAN", "program": "our DFT code", "energy_above_hull_meV_per_atom": 26, "magnetic_order": "ferrimagnetic"}, "notes_on_the_results": {"notes": ["Within 1.5 eV of the Fermi level the density of states, per eV and atom and averaged over about 0.1 eV, is highest (2.15) at −1.15 eV. Within 1.5 eV of the Fermi level it is lowest (0.100) at +0.65 eV."]}, "run_times": {"this_property": ["Our DFT code, r²SCAN single point with density of states (16 atoms, 6×6×6 k-mesh, 11×11×11 k-mesh for the density of states, spin-polarised): 2.2 min on 16 vCPUs (AMD EPYC)."]}}